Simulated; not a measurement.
{"formula": "Zn2SiO4", "space_group": "I-42d", "property": "relaxed structure and formation energy", "method": {"name": "r²SCAN", "program": "dft", "known_error": "On oxides and halides in our tests, it missed measured formation enthalpies by 0.07 eV per atom and volumes by 1% on average. Its competing phases and elements may have used one too. Put on one zero, their energies agreed within 0.13 meV per atom in nine of ten, but about one magnetic run in fifty ended in another state."}, "notes": ["A learned potential took the relaxation's first steps, and DFT finished it. No distortion of lower symmetry was looked for, except any that an order of spins or orbitals brings, so the crystal may be unstable against one.", "The hull is built from a list of measured and predicted phases of these elements, in the same method. Most of those were relaxed by a learned potential and then loosely by DFT, which in a few left the potential's cell as it was.", "The measured crystal that matches it was made under high pressure, and may be only metastable at normal pressure.", "The formation energy is relative to hcp Zn, diamond Si and O₂ molecules.", "A real form can lie above another if it is made at high pressure or temperature. DFT can also misrank two forms, as r²SCAN puts rutile above anatase, and hcp Co above bcc.", "The gap in r²SCAN is typically 20 to 30% too narrow, by our tests."], "structure": {"cell": {"a": 7.013, "c": 6.441}, "sites": [["Zn", "8d", 0.3438, 0.25, 0.125], ["Si", "4a", 0, 0, 0], ["O", "16e", 0.0151, 0.693, 0.3921]], "relaxed_in": "r²SCAN", "before_relaxation": {"source": "a measured one from the Crystallography Open Database", "space_group": "I-42d", "cell": {"a": 7.007, "c": 6.464}, "sites": [["Zn", "8d", 0.343, 0.25, 0.125], ["Si", "4a", 0, 0, 0], ["O", "16e", 0.011, 0.6921, 0.3876]]}}, "values": {"formation_energy_eV_per_atom": -2.247, "energy_above_hull_meV_per_atom": 16, "cohesive_energy_eV_per_atom": 4.96, "band_gap_eV": 3.4, "gap_is_direct": false, "least_direct_gap_eV": 3.49, "density_g_per_cm3": 4.67, "volume_Å3_per_atom": 11.31, "magnetic_order": "none", "dimensions_of_bonding": 3, "is_polar": false, "nearest_neighbours_Å": {"Si–O": 1.64, "Zn–O": 1.96}, "neighbours": {"Zn": "4 O at 1.96 Å [ZnO₄ tetrahedron, angles 102 to 117°]", "Si": "4 O at 1.64 Å [SiO₄ tetrahedron]", "O": "1 Si at 1.64 Å and 2 Zn at 1.96 Å"}, "shortest_distances_of_other_pairs_Å": {"Zn–Si": 3.09, "Zn–Zn": 3.34, "Si–Si": 3.86}, "lowest_mixture_of_other_formulas": [{"formula": "ZnO", "space_group": "P6_3mc", "share_of_atoms": 0.571, "formation_energy_eV_per_atom": -1.636, "structure_is_from": "the Materials Project"}, {"formula": "SiO2", "space_group": "P3_221", "share_of_atoms": 0.429, "formation_energy_eV_per_atom": -3.021, "structure_is_from": "the Materials Project"}], "energy_above_that_mixture_meV_per_atom": -17}, "measured": ["Measured at an unlisted temperature: a = 7.007 Å and c = 6.464 Å (Marumo and Syono, Acta Crystallographica, Section B, 1971; COD 9007526). That crystal was made under high pressure. The relaxed volume is 0.2% smaller. In the measured cell, the relaxed fractional coordinates put every atom within 0.05 Å of its measured place.", "Measured on Zn2SiO4 (willemite, R-3): band gap 5.4 eV.", "Measured on Zn2SiO4 (willemite, R-3): density 4 g/cm³ (specific gravity of mineral).", "Measured on Zn2SiO4 (willemite, R-3): density 4 g/cm³ (specific gravity).", "Measured on Zn2SiO4 (willemite, R-3): formation enthalpy -1645 kJ/mol (298 K).", "Measured on Zn2SiO4 (R-3): formation enthalpy -1644 kJ/mol.", "Measured on Zn2SiO4 (R-3): formation enthalpy -1636.7 kJ/mol, or -2.4233 eV/atom (298 K).", "Measured on Zn2SiO4 (R-3): volume 12.52 Å³/atom (diffraction).", "Measured on Zn2SiO4 (R-3): volume 12.42 Å³/atom (diffraction)."], "notes_on_the_results": {"notes": ["Through its 4 O, Zn shares corners with 4 Zn (Zn–O–Zn 117°) and 4 Si. Through its 4 O, Si shares corners with 8 Zn.", "The crystal lies 16 meV per atom above another structure of this formula, a measured one (COD 9007627) in space group R-3. That structure has a formation energy of −2.263 eV per atom and 12.4 Å³ per atom, and is listed with 42 atoms in its primitive cell. On its own mesh of k-points, that structure's gap is 3.5 eV in r²SCAN.", "The relaxed crystal is itself among the listed phases, one from the Materials Project, and the Materials Project or the COD lists a sample in its space group.", "No moments survive from a start with parallel spins.", "The band gap is indirect, from a point near k = (0.43, 0, 0.31) to Γ. The least direct gap lies at Γ. Here k is in the reciprocal axes of the conventional cell."]}, "run_times": {"relaxation_and_ground_state": ["The learned potential PET-MAD, first guess at the structure, which DFT may not use (14 atoms): 21 s on 4 vCPUs (Intel Xeon).", "r²SCAN single point, 2 runs (14 atoms): 8 s (4×4×4 k-mesh, spin-polarised) and 16 s (256 k-points) on 4 vCPUs.", "r²SCAN relaxation (14 atoms, 4×4×4 k-mesh, 6 steps): 13 s on 4 vCPUs (Intel Xeon Platinum 8488C).", "r²SCAN single point with band energies, 3 runs (14 atoms, 4×4×4 k-mesh): from 7 s (bands at 22 k-points) to 12 s (bands at 60 k-points) on 4 vCPUs, summing to 30 s.", "Together these used 5.9 vCPU-minutes."]}}